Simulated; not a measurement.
{"formula": "Rb2NaVBr6", "space_group": "Fm-3m", "property": "Bader charges", "method": {"name": "r²SCAN+U+rVV10 (U = 1 eV on V), with Bader's analysis of the density", "program": "our DFT code", "known_error": "In our tests on over 100 crystals, our DFT code's and VASP's mean charges of an element differed by 0.01 e in the median, and by about 0.3 e at most, in perchlorates, where our DFT code's match a calculation with all the electrons."}, "notes": ["A Bader charge is not an oxidation state: in a salt it's usually smaller, and in an alloy it also counts how the atoms share the space.", "Our own script averages the atoms' charges, and gives any maximum of the density on a bond between two like atoms of a non-metal or metalloid to those atoms.", "The remaining notes are on the crystal's structure and ground state.", "In our tests on five chlorides and bromides, the gap in r²SCAN with a U was up to 1.5 eV too narrow.", "r²SCAN+U+rVV10 can choose the wrong magnetic order, or give one to a crystal that really has none."], "caution": "The crystal's structure or ground state is in some doubt; see the notes after the results.", "values": {"mean_charges_e": {"Rb": 0.88, "Na": 0.87, "V": 1.66, "Br": -0.71}, "mean_basin_volumes_Å3": {"Rb": 30.1, "Na": 8.7, "V": 10.1, "Br": 38.1}}, "structure": {"cell": {"a": 10.711}, "sites": [["Rb", "8c", 0.25, 0.25, 0.25], ["Na", "4a", 0, 0, 0], ["V", "4b", 0.5, 0.5, 0.5], ["Br", "24e", 0.2629, 0, 0]], "relaxed_in": "r²SCAN+U+rVV10 (U = 1 eV on V)", "starting_structure": "a calculated one from the Alexandria database"}, "ground_state": {"method": "r²SCAN+U+rVV10", "program": "our DFT code", "energy_above_hull_meV_per_atom": 15, "magnetic_order": "ferromagnetic", "kind_of_order_is_decided_in_this_method": false}, "notes_on_the_results": {"notes": ["The remaining notes are on the crystal's structure and ground state.", "The magnetic order is undecided, since the lowest states are too close to rank with confidence. The spins lie 7.6 Å or more apart and hardly couple, so they would be paramagnetic at all but the lowest temperatures.", "The gap depends on the order: in r²SCAN+U+rVV10 and on the same k-points, another state, with opposed spins and no net moment, has a gap that is 0.15 eV wider."]}, "run_times": {"this_property": ["Our DFT code, r²SCAN+U+rVV10 single point with Bader charges (10 atoms, 128 k-points, spin-polarised): 53 s on 4 vCPUs (Intel Xeon)."]}}